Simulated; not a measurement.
{"formula": "CuInS2", "space_group": "I-42d", "property": "the optical frequencies, with the atoms that move in each", "method": {"name": "lattice dynamics at Γ, starting from the crystal as relaxed in HSE06+D3", "program": "our DFT code", "run_in": "HSE06+D3", "as_run": ["Our DFT code calculated the vibrations at Γ by perturbation theory in HSE06+D3, for the relaxed crystal. The force constants come from a coarser k-mesh than usual, and are corrected by the change that r²SCAN shows between the two."], "in_general": "The harmonic frequencies at the zone centre of the primitive cell are calculated in the ground state's own method and magnetic order, for a metal or an insulator. They leave out the longitudinal shift, anharmonicity and the rest of the zone, so they can't show that a crystal is stable. Against 15 or more crystals' measurements, r²SCAN's and HSE06's highest frequency was typically 2 or 3% off, more if soft. Our DFT code gives the force constants, or VASP the forces on displaced atoms, from which our own scripts take them. The scripts impose the crystal's symmetry and the acoustic sum rule, and find the modes."}, "notes": ["Our DFT code calculated the vibrations at Γ by perturbation theory in HSE06+D3, for the relaxed crystal. The force constants come from a coarser k-mesh than usual, and are corrected by the change that r²SCAN shows between the two."], "values": {"lowest_optical_vibration_at_Γ_in_cm⁻¹": 70, "highest_vibration_at_Γ_without_the_longitudinal_shift_in_cm⁻¹": 343}, "structure": {"cell": {"a": 5.467, "c": 11.046}, "sites": [["Cu", "4a", 0, 0, 0], ["In", "4b", 0, 0, 0.5], ["S", "8d", 0.2262, 0.25, 0.125]], "relaxed_in": "HSE06+D3", "starting_structure": "a measured one from the Crystallography Open Database"}, "notes_on_the_results": {"notes": ["Optical vibrations at Γ in cm⁻¹, each with the element that has the largest share of its kinetic energy: 70 (×2, 58% Cu), 81 (52% Cu), 90 (×2, 57% In), 94 (50% Cu), 148 (×2, 67% Cu), 168 (49% In), 252 (73% S), 259 (×2, 77% S), 288 (100% S), 308 (100% S), 311 (×2, 80% S), 338 (×2, 86% S), 342 (88% S), 343 (87% S), 343 (100% S). In a polar crystal these are the transverse frequencies.", "Each element's frequency in cm⁻¹, if one of its atoms moved in every primitive cell, all in step, with the other atoms held, as a root mean square over sites and directions: Cu 133, In 158 and S 290. The root mean square of all the frequencies at Γ, with the three acoustic ones as zero, is 229 cm⁻¹."]}, "run_times": {"this_calculation": ["Our DFT code, HSE06+D3 DFPT Γ-point phonons with their ground state (8 atoms, 32 k-points): 4.6 min on 16 vCPUs (AMD EPYC).", "Our DFT code, r²SCAN DFPT Γ-point phonons with their ground state (8 atoms, 32 k-points): 2.0 min on 4 vCPUs (AMD EPYC).", "Our DFT code, r²SCAN DFPT Γ-point phonons with their ground state (8 atoms, 245 k-points): 4.2 min on 16 vCPUs (Intel Xeon).", "Together these used 2.5 vCPU-hours."]}}